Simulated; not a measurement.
{"formula": "Hf6Ru7Ga16", "space_group": "Fm-3m", "property": "shifts of the vibrations at Γ with pressure", "method": {"name": "harmonic modes at Γ, from force constants by perturbation theory in r²SCAN, in cells with 2% less and more volume, with the shape and atoms relaxed", "program": "The DFT code, with our own scripts for the modes and their slopes", "known_error": "In our only test on a metal, Sb, the slope was nearly twice the measured one, while in 14 insulators without moments, half of 62 measured slopes, all under 10 cm⁻¹ per GPa, were met within 0.4."}, "notes": ["A Grüneisen parameter is −d ln ν/d ln V, and a slope is that times the frequency over the bulk modulus, both at zero pressure and 0 K.", "A line whose frequency is imaginary or zero is given no shift.", "Under 50 cm⁻¹ neither a Grüneisen parameter nor a slope counts as a value, since a small error in the forces can change them much.", "In our tests, two codes' Grüneisen parameters differed by up to 0.15 for lines above 170 cm⁻¹, and mostly by up to 0.4 for those from 90 to 150, and none under 90 was compared. For a line near 90 cm⁻¹ that pressure softens fast, they were −5.9 and −4.4.", "A negative frequency is an imaginary one.", "The k-points can move a metal's low modes far: in our tests a denser mesh raised one by half in one metal, and made a large imaginary one real in another.", "The values leave out spin–orbit coupling."], "caution": "Some of these results are doubtful; see the notes after them.", "values": {"highest_mode_slope_cm-1_per_GPa": null, "highest_mode_gruneisen_parameter": null, "least_gruneisen_parameter_of_modes_from_50_cm-1": null, "modes": [{"frequency_cm-1": -43, "symmetry": "T1u", "allowed_in": "infrared", "gruneisen_parameter": null, "slope_cm-1_per_GPa": null, "kinetic_energy_and_motion": "Hf 63%, Ru 24%"}, {"frequency_cm-1": 40, "symmetry": "T2u", "allowed_in": "neither Raman nor infrared", "gruneisen_parameter": null, "slope_cm-1_per_GPa": null, "kinetic_energy_and_motion": "Ru 45%, Ga 29%, Hf 26%"}, {"frequency_cm-1": 45, "symmetry": "T1u", "allowed_in": "infrared", "gruneisen_parameter": null, "slope_cm-1_per_GPa": null, "kinetic_energy_and_motion": "Ru 67%, Ga 18%, Hf 15%"}, {"frequency_cm-1": 54, "symmetry": "Eg", "allowed_in": "Raman", "gruneisen_parameter": null, "slope_cm-1_per_GPa": null, "kinetic_energy_and_motion": "Hf 89%"}, {"frequency_cm-1": 61, "symmetry": "T2u", "allowed_in": "neither Raman nor infrared", "gruneisen_parameter": null, "slope_cm-1_per_GPa": null, "kinetic_energy_and_motion": "Ru 54%, Ga 27%, Hf 19%"}, {"frequency_cm-1": 65, "symmetry": "A1g", "allowed_in": "Raman", "gruneisen_parameter": null, "slope_cm-1_per_GPa": null, "kinetic_energy_and_motion": "Hf 83%, Ga 17%"}, {"frequency_cm-1": 68, "symmetry": "T2g", "allowed_in": "Raman", "gruneisen_parameter": null, "slope_cm-1_per_GPa": null, "kinetic_energy_and_motion": "Hf 68%, Ga 32%"}, {"frequency_cm-1": 100, "symmetry": "T1g", "allowed_in": "neither Raman nor infrared", "gruneisen_parameter": null, "slope_cm-1_per_GPa": null, "kinetic_energy_and_motion": "Hf 86%"}, {"frequency_cm-1": 100, "symmetry": "T1u", "allowed_in": "infrared", "gruneisen_parameter": null, "slope_cm-1_per_GPa": null, "kinetic_energy_and_motion": "Ga 57%, Ru 27%, Hf 16%"}, {"frequency_cm-1": 103, "symmetry": "A2u", "allowed_in": "neither Raman nor infrared", "gruneisen_parameter": null, "slope_cm-1_per_GPa": null, "kinetic_energy_and_motion": "Ga 100%"}, {"frequency_cm-1": 115, "symmetry": "Eu", "allowed_in": "neither Raman nor infrared", "gruneisen_parameter": null, "slope_cm-1_per_GPa": null, "kinetic_energy_and_motion": "Ru 60%, Ga 40%"}, {"frequency_cm-1": 131, "symmetry": "T2u", "allowed_in": "neither Raman nor infrared", "gruneisen_parameter": null, "slope_cm-1_per_GPa": null, "kinetic_energy_and_motion": "Ru 53%, Hf 45%"}, {"frequency_cm-1": 133, "symmetry": "T2g", "allowed_in": "Raman", "gruneisen_parameter": null, "slope_cm-1_per_GPa": null, "kinetic_energy_and_motion": "Ga 90%"}, {"frequency_cm-1": 141, "symmetry": "T1u", "allowed_in": "infrared", "gruneisen_parameter": null, "slope_cm-1_per_GPa": null, "kinetic_energy_and_motion": "Hf 49%, Ru 27%, Ga 24%"}, {"frequency_cm-1": 151, "symmetry": "A1g", "allowed_in": "Raman", "gruneisen_parameter": null, "slope_cm-1_per_GPa": null, "kinetic_energy_and_motion": "Ga 84%, Hf 16%"}, {"frequency_cm-1": 159, "symmetry": "Eu", "allowed_in": "neither Raman nor infrared", "gruneisen_parameter": null, "slope_cm-1_per_GPa": null, "kinetic_energy_and_motion": "Ga 100%"}, {"frequency_cm-1": 161, "symmetry": "T1u", "allowed_in": "infrared", "gruneisen_parameter": null, "slope_cm-1_per_GPa": null, "kinetic_energy_and_motion": "Ru 61%, Ga 27%"}, {"frequency_cm-1": 162, "symmetry": "T2g", "allowed_in": "Raman", "gruneisen_parameter": null, "slope_cm-1_per_GPa": null, "kinetic_energy_and_motion": "Ga 87%"}, {"frequency_cm-1": 165, "symmetry": "T1g", "allowed_in": "neither Raman nor infrared", "gruneisen_parameter": null, "slope_cm-1_per_GPa": null, "kinetic_energy_and_motion": "Ga 97%"}, {"frequency_cm-1": 165, "symmetry": "A2u", "allowed_in": "neither Raman nor infrared", "gruneisen_parameter": null, "slope_cm-1_per_GPa": null, "kinetic_energy_and_motion": "Ga 98%"}, {"frequency_cm-1": 175, "symmetry": "T1u", "allowed_in": "infrared", "gruneisen_parameter": null, "slope_cm-1_per_GPa": null, "kinetic_energy_and_motion": "Ga 50%, Ru 49%"}, {"frequency_cm-1": 184, "symmetry": "T1u", "allowed_in": "infrared", "gruneisen_parameter": null, "slope_cm-1_per_GPa": null, "kinetic_energy_and_motion": "Ru 49%, Ga 46%"}, {"frequency_cm-1": 189, "symmetry": "Eg", "allowed_in": "Raman", "gruneisen_parameter": null, "slope_cm-1_per_GPa": null, "kinetic_energy_and_motion": "Ga 89%"}, {"frequency_cm-1": 189, "symmetry": "A1g", "allowed_in": "Raman", "gruneisen_parameter": null, "slope_cm-1_per_GPa": null, "kinetic_energy_and_motion": "Ga 99%"}, {"frequency_cm-1": 193, "symmetry": "T2g", "allowed_in": "Raman", "gruneisen_parameter": null, "slope_cm-1_per_GPa": null, "kinetic_energy_and_motion": "Ga 95%"}, {"frequency_cm-1": 198, "symmetry": "T1u", "allowed_in": "infrared", "gruneisen_parameter": null, "slope_cm-1_per_GPa": null, "kinetic_energy_and_motion": "Ga 63%, Ru 35%"}, {"frequency_cm-1": 207, "symmetry": "T2u", "allowed_in": "neither Raman nor infrared", "gruneisen_parameter": null, "slope_cm-1_per_GPa": null, "kinetic_energy_and_motion": "Ga 70%, Ru 27%"}, {"frequency_cm-1": 231, "symmetry": "A2u", "allowed_in": "neither Raman nor infrared", "gruneisen_parameter": null, "slope_cm-1_per_GPa": null, "kinetic_energy_and_motion": "Ru 98%"}, {"frequency_cm-1": 234, "symmetry": "T1g", "allowed_in": "neither Raman nor infrared", "gruneisen_parameter": null, "slope_cm-1_per_GPa": null, "kinetic_energy_and_motion": "Ga 89%"}, {"frequency_cm-1": 236, "symmetry": "Eg", "allowed_in": "Raman", "gruneisen_parameter": null, "slope_cm-1_per_GPa": null, "kinetic_energy_and_motion": "Ga 100%"}, {"frequency_cm-1": 240, "symmetry": "T2g", "allowed_in": "Raman", "gruneisen_parameter": null, "slope_cm-1_per_GPa": null, "kinetic_energy_and_motion": "Ga 96%"}, {"frequency_cm-1": 260, "symmetry": "T2u", "allowed_in": "neither Raman nor infrared", "gruneisen_parameter": null, "slope_cm-1_per_GPa": null, "kinetic_energy_and_motion": "Ga 71%, Ru 21%"}, {"frequency_cm-1": 268, "symmetry": "T1u", "allowed_in": "infrared", "gruneisen_parameter": null, "slope_cm-1_per_GPa": null, "kinetic_energy_and_motion": "Ga 63%, Ru 36%"}, {"frequency_cm-1": 272, "symmetry": "Eu", "allowed_in": "neither Raman nor infrared", "gruneisen_parameter": null, "slope_cm-1_per_GPa": null, "kinetic_energy_and_motion": "Ga 60%, Ru 40%"}], "bulk_modulus_GPa": 156}, "structure": {"cell": {"a": 12.26}, "sites": [["Hf", "24e", 0.2852, 0, 0], ["Ru", "4a", 0, 0, 0], ["Ru", "24d", 0, 0.25, 0.25], ["Ga", "32f", 0.1235, 0.1235, 0.1235], ["Ga", "32f", 0.345, 0.345, 0.345]], "relaxed_in": "r²SCAN", "starting_structure": "a calculated one from the Open Quantum Materials Database"}, "ground_state": {"method": "r²SCAN", "program": "dft", "energy_above_hull_meV_per_atom": 94, "magnetic_order": "none"}, "notes_on_the_results": {"notes": ["If it's really a metal, free electrons largely hide the infrared lines.", "An imaginary frequency means that in r²SCAN the crystal would distort along that vibration. Moving the atoms along the vibration at 43i cm⁻¹ would lower the space group to I4mm, R3m or Imm2, or further, depending on how its components are combined.", "No shift counts as a value, since the structure is unstable as calculated.", "Its harmonic spectrum, by frozen waves, has a mode of 47i cm⁻¹ at X, so the crystal may distort at 0 K, and all of this is for the undistorted structure."]}, "run_times": {"this_property": ["r²SCAN relaxation in a fixed cell, 3 runs (29 atoms, 6×6×6 k-mesh, 4 steps): 24 to 59 s each on 16 vCPUs, summing to 1.8 min.", "r²SCAN DFPT Γ-point phonons with their ground state, 3 runs (29 atoms, 6×6×6 k-mesh): 1.8 to 2.7 h each on 32 vCPUs (Intel Xeon), summing to 7.0 h.", "Together these used 224 vCPU-hours."]}}